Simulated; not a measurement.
{"formula": "HgCoPu2O8", "space_group": "Cmmm", "property": "relaxed structure and formation energy", "method": {"name": "r²SCAN+U (U = 2.3 eV on Co)", "program": "dft", "known_error": "On oxides and halides with a U in our tests, it missed measured formation enthalpies by 0.03 eV per atom and volumes by 1% on average."}, "notes": ["A learned potential took the relaxation's first steps, and DFT finished it. No distortion of lower symmetry was looked for, except any that an order of spins or orbitals brings, so the crystal may be unstable against one.", "The values with spin–orbit coupling rest on a further run, with no atom moved and the spins started along c. All the others leave it out. With Pa to Cm we haven't tested the coupling's effect on the formation energy against measurement, and it can differ much between functionals and between programs.", "The hull is built from a list of measured and predicted phases of these elements, in the same method. Most of those were relaxed by a learned potential and then loosely by DFT, which in a few left the potential's cell as it was.", "The energies of the metals with a U, and of O₂, F₂ and Cl₂, each have a shift that is fitted to measured formation enthalpies.", "The density takes Pu's mass number as 244.", "A label such as O1 counts that element's sites, in the structure's order.", "Our list of phases has no other structure of this formula, so none was compared.", "A partly filled 5f shell has several states in r²SCAN, and a calculation can end in one that is up to 0.1 eV per atom above the lowest, with another gap and another ranking of the magnetic orders.", "The moments on plutonium are the spins alone, without the orbital moment, which opposes the spin and is usually as large or larger. The real moments on plutonium, and their order, may be quite different, or they may vanish.", "Plutonium has no stable isotope, so this crystal is radioactive.", "Its gap is called direct or indirect in the zone of the magnetic cell, which is twice as large as the crystal's primitive cell and folds its bands. r²SCAN puts the filled 5f levels of plutonium too high and the empty ones too low, so the real gap may be much wider than r²SCAN's, as it was by 1.5 to 2 eV in our tests of three dioxides.", "r²SCAN+U can choose the wrong magnetic order, or give one to a crystal that really has none."], "caution": "Some of these results are doubtful; see the notes after them.", "values": {"formation_energy_eV_per_atom": -2.11, "energy_above_hull_meV_per_atom": 63, "band_gap_eV": 0.67, "gap_is_direct": false, "least_direct_gap_eV": 0.75, "density_g_per_cm3": 9.06, "volume_Å3_per_atom": 13.38, "magnetic_order": "antiferromagnetic", "kind_of_order_is_decided_in_this_method": true, "net_moment_μB_per_formula_unit": 0.0, "formation_energy_with_spin_orbit_eV_per_atom": -2.178, "band_gap_with_spin_orbit_eV": 0.63, "dimensions_of_bonding": 3, "is_polar": false, "nearest_neighbours_Å": {"Pu–O": 1.86, "Co–O": 1.95, "Hg–O": 2.04}, "neighbours": {"Hg": "6 O (2 at 2.04 and 4 at 2.51 Å, the nearest two 180° apart)", "Co": "6 O (2 at 1.95 and 4 at 2.22 Å, the nearest two 180° apart) [CoO₆ octahedron, uneven bonds, angles 87 to 93°]", "Pu": "6 O (2 at 1.86, 2 at 2.18 and 2 at 2.26 Å, the nearest two 173° apart) [PuO₆ octahedron, uneven bonds, angles 67 to 109°]", "O1": "1 Hg at 2.04 Å and 2 Pu at 2.26 Å", "O2": "1 Co at 1.95 Å and 2 Pu at 2.18 Å", "O3": "1 Pu at 1.86 Å, 1 Co at 2.22 Å and 1 Hg at 2.51 Å"}, "shortest_distances_of_other_pairs_Å": {"Pu–Pu": 3.45, "Hg–Co": 3.61, "Co–Pu": 3.72, "Hg–Pu": 3.79}, "lowest_mixture_of_other_formulas": [{"formula": "PuO2", "space_group": "Fm-3m", "share_of_atoms": 0.5, "formation_energy_eV_per_atom": -3.679, "structure_is_from": "the Materials Project"}, {"formula": "Co3O4", "space_group": "Fd-3m", "share_of_atoms": 0.194, "formation_energy_eV_per_atom": -1.309, "structure_is_from": "the Materials Project"}, {"formula": "HgO", "space_group": "Pnma", "share_of_atoms": 0.167, "formation_energy_eV_per_atom": -0.477, "structure_is_from": "the Materials Project"}, {"formula": "O2", "share_of_atoms": 0.139}], "energy_above_that_mixture_meV_per_atom": 63}, "structure": {"cell": {"a": 6.581, "b": 6.767, "c": 7.212}, "sites": [["Hg", "2a", 0, 0, 0], ["Co", "2d", 0, 0, 0.5], ["Pu", "4l", 0, 0.5, 0.2605], ["O", "4g", 0.3105, 0, 0], ["O", "4h", 0.2968, 0, 0.5], ["O", "8n", 0, 0.2257, 0.2766]], "relaxed_in": "r²SCAN+U (U = 2.3 eV on Co)", "before_relaxation": {"source": "a calculated one from the Alexandria database", "space_group": "Cmmm", "cell": {"a": 6.77, "b": 6.835, "c": 7.092}, "sites": [["Hg", "2a", 0, 0, 0], ["Co", "2d", 0, 0, 0.5], ["Pu", "4l", 0, 0.5, 0.2596], ["O", "4g", 0.315, 0, 0], ["O", "4h", 0.2999, 0, 0.5], ["O", "8n", 0, 0.2203, 0.2768]]}}, "notes_on_the_results": {"notes": ["Through its 6 O, Hg shares edges with 2 Co, and corners with 8 Pu. Through its 6 O, Co shares edges with 2 Hg, and corners with 8 Pu. Through its 6 O, Pu shares edges with 2 Pu, and corners with 4 Hg and 4 Co.", "The formation energy is relative to solid Hg, Co's fitted energy, distorted δ-Pu (not its usual form, antiferromagnetic in r²SCAN, unlike the real metal) and O₂'s fitted energy.", "In its magnetic order, a distortion strains the crystal by up to 0.9% and shifts atoms by up to 0.08 Å, which is averaged out in the structure that is given.", "Occupations of the d shells' natural orbitals, out of 1 for each spin, with U = 2.3 eV on Co: Co, majority 1.00, 0.99 × 3, 0.97 and minority 0.99, 0.96, 0.15, 0.07 × 2.", "The electrons with a U may settle in several states, and this is the lowest that a search found in this cell.", "Spin–orbit coupling changes the gap by at most a third, and on average narrows the direct gaps by under a third of the least one, so the bands are taken not to be inverted by it."]}, "run_times": {"relaxation_and_ground_state": ["The learned potential PET-OMat, first guess at the structure, which DFT may not use (12 atoms): 8 s on 4 vCPUs (Intel Xeon).", "r²SCAN+U single point, 14 runs: from 14 s (12 atoms, 72 k-points, spin-polarised) to 43 s (12 atoms, 60 k-points, spin-polarised) on 4 vCPUs (AMD EPYC), summing to 6.1 min.", "r²SCAN+U single point, 32 runs (spin-polarised): from 13 s (24 atoms, 60 k-points, light settings) to 90 s (12 atoms, 256 k-points) on 16 vCPUs, summing to 22 min.", "r²SCAN+U search for the lowest filling of the orbitals, 3 runs (spin-polarised, light settings): from 30 s (24 atoms, 8 k-points) to 55 s (12 atoms, 16 k-points) on 4 vCPUs (AMD EPYC), summing to 2.2 min.", "r²SCAN+U relaxation, 6 runs (spin-polarised): from 39 s (12 atoms, 240 k-points, 2 steps) to 2.7 min (24 atoms, 128 k-points, 6 steps) on 16 vCPUs, summing to 8.7 min.", "r²SCAN+U single point with band energies, 3 runs (24 atoms, spin-polarised): from 13 s (36 k-points, bands at 14 k-points) to 69 s (128 k-points, bands at 47 k-points) on 16 vCPUs, summing to 2.1 min.", "r²SCAN+U+SOC single point with band energies, 2 runs (24 atoms, 36 k-points): 5.5 min (bands at 14 k-points) and 14 min (with a search for the band edges over many further k-points) on 16 vCPUs.", "Together these used 14 vCPU-hours."]}}